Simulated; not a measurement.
{"formula": "Ni14ZnGa", "space_group": "Amm2", "property": "magnetic ground state among collinear orders", "method": {"name": "r²SCAN", "program": "dft", "known_error": "On metals of V to Ni other than oxides and halides in our tests, it told rightly whether a magnet has a net moment or is an antiferromagnet in 82 of 96, made strong magnets' net moments 14% too large on average, and gave moments to 13 of 22 that have no magnetic order. Its competing phases and elements may have used any of our builds. Put on one zero, their energies agreed within 0.13 meV per atom in nine of ten, but about one magnetic run in fifty ended in another state."}, "notes": ["The moments are spins alone, and a site's is that within a sphere whose radius is about 0.4 of its atom's shortest bond.", "A label such as Ni1 counts that element's sites, in the structure's order.", "Moments that are too large can reverse the polarisation's sign, as they do in iron.", "In our tests r²SCAN made most magnetic metals' net moments too large, a few by over half. A weak moment can be several times too large, and even a large one may not be real."], "caution": "Some of these results are doubtful; see the notes after them.", "structure": {"cell": {"a": 8.117, "b": 4.999, "c": 8.526}, "sites": [["Ni", "2a", 0, 0, 0.0001], ["Ni", "2a", 0, 0, 0.5002], ["Ni", "4c", 0.2468, 0, 0.1677], ["Ni", "4c", 0.2479, 0, 0.6676], ["Ni", "4d", 0, 0.2497, 0.7496], ["Ni", "4e", 0.5, 0.2497, 0.0868], ["Ni", "8f", 0.2467, 0.2498, 0.9186], ["Zn", "2b", 0.5, 0, 0.3377], ["Ga", "2b", 0.5, 0, 0.838]], "relaxed_in": "r²SCAN", "starting_structure": "a calculated one from the Alexandria database"}, "values": {"magnetic_order": "ferromagnetic", "kind_of_order_is_decided_in_this_method": true, "net_moment_μB_per_formula_unit": 8.5, "magnetisation_T": 0.57, "site_moments_μB": {"Ni1": 0.8, "Ni2": 0.79, "Ni3": 0.75, "Ni4": 0.72, "Ni5": 0.78, "Ni6": 0.39, "Ni7": 0.62}, "spin_polarisation_at_fermi_level_percent": -69, "list_of_orders": [{"order": "parallel spins", "energy_meV_per_magnetic_atom": 0}, {"order": "spins opposed in all of the Ni4–Ni4 pairs at 4.09 Å (0.7 μB on only 6/7 of the Ni)", "energy_meV_per_magnetic_atom": 6.1}, {"order": "no moments", "energy_meV_per_magnetic_atom": 84}]}, "ground_state": {"method": "r²SCAN", "program": "dft", "energy_above_hull_meV_per_atom": 48}, "notes_on_the_results": {"notes": ["By their coarse meshes of k-points, the list's energies can be several meV off.", "The polarisation is averaged over about 0.1 eV, and is negative since it favours the minority spin.", "This is the lowest state found from 14 collinear starts. The list's distances and energies, per magnetic atom, are from rougher runs with fewer k-points, on the structure relaxed from parallel spins. With the two compared states relaxed and with the full k-points, the best other state lies 6.6 meV per magnetic atom higher. The atoms that count as magnetic here are 6/7 of the Ni."]}}